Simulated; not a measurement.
{"formula": "CaMn2F10", "space_group": "C2", "property": "phonon spectrum", "method": {"name": "harmonic phonons by finite displacements in r²SCAN+U", "program": "Our DFT code for the forces and phonopy 4.13 for the interpolation, with our own scripts for the force constants and sums", "known_error": "In our tests of r²SCAN, 11 of 136 crystals with a measured structure had an imaginary mode, and in 7 crystals whose lowest mode was at 20i to 73i cm⁻¹, VASP's lay within 9 cm⁻¹ of it."}, "notes": ["The force constants are from frozen waves at 6 distinct wavevectors, on a superlattice that is at least 10 Å across.", "The LO–TO splitting is from Born charges and ε∞ found by perturbation theory in our DFT code with PBEsol+U, on the crystal as relaxed in PBEsol+U, with a U of 3.9 eV on Mn, so the longitudinal modes and the highest frequency are less sure than the rest.", "The optical frequencies at Γ are without the shift of the longitudinal modes.", "The zone's boundary is listed only where a wave doubles the cell.", "The dispersion's lines are in the reciprocal axes of the conventional cell, and run from Γ up to the wave that doubles the primitive cell. A point with * is interpolated, which is least sure for the lowest branches, and can make a real mode imaginary. At ζ = 0 the longitudinal modes have their shift for that direction.", "A negative frequency is an imaginary one.", "Wavevectors q are in the reciprocal axes of the conventional cell.", "The remaining notes are on the crystal's structure and ground state.", "In our tests on five chlorides and bromides, the gap in r²SCAN with a U was up to 1.5 eV too narrow. We have tested no fluoride, whose gap may be several eV too narrow.", "r²SCAN+U can choose the wrong magnetic order, or give one to a crystal that really has none."], "caution": "Some of these results are doubtful; see the notes after them.", "structure": {"cell": {"a": 8.849, "b": 6.466, "c": 7.251, "beta": 115.26}, "sites": [["Ca", "2a", 0, 0, 0], ["Mn", "4c", 0.0044, 0.462, 0.2548], ["F", "2a", 0, 0.3879, 0], ["F", "2b", 0, 0.5321, 0.5], ["F", "4c", 0.0241, 0.1902, 0.7284], ["F", "4c", 0.0261, 0.7312, 0.2094], ["F", "4c", 0.219, 0.4306, 0.3701], ["F", "4c", 0.2219, 0.4958, 0.8725]], "relaxed_in": "r²SCAN+U (U = 1.7 eV on Mn)", "starting_structure": "a calculated one from the Materials Project"}, "values": {"has_imaginary_modes": true, "most_imaginary_frequency_cm-1": -52, "most_imaginary_at": "q = (1, 0, 0)", "highest_frequency_cm-1": 774, "optical_frequencies_at_gamma_cm-1": [-49, 18, 48, 116, 134, 148, 157, 178, 182, 206, 210, 225, 230, 230, 242, 265, 283, 290, 291, 297, 300, 314, 326, 329, 351, 472, 510, 533, 534, 554, 624, 633, 645, 658, 715, 720], "highest_longitudinal_frequency_at_gamma_cm-1": 774, "frequencies_at_zone_boundary_cm-1": {"q = (1, 0, 0)": [-52, 33, 42, 50, 61, 72, 116, 133, 148, 155, 178, 180, 206, 211, 220, 228, 234, 242, 268, 277, 284, 290, 292, 303, 312, 328, 346, 352, 473, 510, 536, 555, 582, 612, 635, 654, 662, 720, 739], "q = (1/2, 1/2, 0)": [-51, 32, 60, 73, 82, 90, 100, 101, 148, 155, 175, 180, 200, 201, 219, 231, 236, 247, 275, 281, 291, 293, 297, 312, 321, 322, 328, 359, 472, 511, 532, 542, 557, 617, 651, 654, 686, 715, 760], "q = (0, 0, 1/2)": [-3, 27, 36, 50, 72, 95, 116, 128, 134, 147, 150, 183, 202, 211, 226, 231, 248, 256, 264, 285, 287, 300, 307, 312, 314, 327, 338, 393, 412, 533, 535, 541, 610, 639, 640, 661, 671, 724, 732], "q = (1/2, 1/2, 1/2)": [10, 27, 46, 60, 74, 87, 124, 135, 140, 148, 159, 187, 205, 208, 215, 229, 254, 258, 265, 270, 282, 293, 304, 319, 323, 327, 346, 388, 403, 529, 534, 549, 560, 648, 652, 678, 688, 725, 734], "q = (1, 0, 1/2)": [32, 44, 54, 64, 64, 96, 126, 143, 144, 146, 151, 183, 195, 213, 224, 227, 239, 254, 259, 274, 285, 290, 308, 314, 319, 334, 342, 392, 402, 535, 540, 555, 578, 639, 645, 649, 669, 733, 733]}, "dispersion_cm-1": {"(ζ, 0, 0)": {"ζ = 0": [-49, 0, 0, 0, 18, 48, 116, 134, 148, 157, 178, 182, 207, 210, 225, 230, 232, 265, 269, 283, 291, 291, 298, 300, 314, 326, 329, 351, 472, 510, 533, 548, 569, 624, 634, 645, 670, 720, 774], "ζ = 1/2*": [-49, 18, 24, 42, 55, 88, 103, 112, 148, 156, 178, 179, 207, 213, 224, 230, 235, 242, 269, 281, 286, 290, 293, 312, 317, 327, 331, 352, 472, 509, 536, 549, 580, 616, 634, 649, 667, 718, 758], "ζ = 1": [-52, 33, 42, 50, 61, 72, 116, 133, 148, 155, 178, 180, 206, 211, 220, 228, 234, 242, 268, 277, 284, 290, 292, 303, 312, 328, 346, 352, 473, 510, 536, 555, 582, 612, 635, 654, 662, 720, 739]}, "(0, ζ, 0)": {"ζ = 0": [-49, 0, 0, 0, 18, 49, 116, 134, 148, 157, 178, 183, 206, 225, 230, 230, 242, 252, 268, 283, 290, 291, 297, 302, 314, 329, 338, 353, 473, 510, 534, 534, 554, 624, 633, 658, 714, 715, 738], "ζ = 1/2*": [-51, 45, 46, 54, 76, 89, 97, 132, 147, 156, 175, 182, 199, 202, 218, 233, 239, 248, 274, 283, 288, 292, 295, 302, 314, 325, 340, 358, 473, 512, 530, 545, 552, 619, 652, 660, 711, 721, 726], "ζ = 1": [-52, 33, 42, 50, 61, 72, 116, 133, 148, 155, 178, 180, 206, 211, 220, 228, 234, 242, 268, 277, 284, 290, 292, 303, 312, 328, 346, 352, 473, 510, 536, 555, 582, 612, 635, 654, 662, 720, 739]}, "(0, 0, ζ)": {"ζ = 0": [-49, 0, 0, 0, 19, 48, 116, 134, 148, 160, 178, 182, 207, 210, 225, 230, 231, 244, 265, 284, 291, 291, 300, 303, 326, 329, 351, 357, 472, 533, 534, 538, 624, 629, 637, 645, 663, 720, 735], "ζ = 1/4*": [-28, 20, 32, 36, 47, 71, 109, 131, 146, 161, 165, 174, 204, 212, 228, 230, 239, 246, 273, 278, 287, 297, 304, 306, 322, 328, 343, 370, 448, 533, 535, 540, 614, 636, 642, 650, 668, 722, 734], "ζ = 1/2": [-3, 27, 36, 50, 72, 95, 116, 128, 134, 147, 150, 183, 202, 211, 226, 231, 248, 256, 264, 285, 287, 300, 307, 312, 314, 327, 338, 393, 412, 533, 535, 541, 610, 639, 640, 661, 671, 724, 732]}}, "density_of_states": {"bin_width_cm-1": 40, "percent_of_modes": [3, 8, 5, 8, 6, 11, 8, 12, 8, 1, 1, 1, 1, 7, 2, 3, 6, 3, 4, 0], "percent_imaginary": 1.8}, "mean_frequency_cm-1": null, "zero_point_energy_meV_per_atom": null, "vibrational_entropy_J_per_K_mol_atoms": null, "isochoric_heat_capacity_J_per_K_mol_atoms": null}, "ground_state": {"method": "r²SCAN+U", "program": "our DFT code", "energy_above_hull_meV_per_atom": 52, "magnetic_order": "antiferromagnetic", "kind_of_order_is_decided_in_this_method": false}, "notes_on_the_results": {"notes": ["There are imaginary modes at 4 of the 6 wavevectors that were calculated. The lowest calculated mode is 52i cm⁻¹ at the zone-boundary point q = (1, 0, 0). It has 93% of its kinetic energy on F. F moves furthest. So the crystal would distort at 0 K, unless zero-point motion prevents it. Heat can make such a structure stable, which harmonic phonons can't show.", "The sums over the modes don't count as values, since they need every mode to be real. With every imaginary mode, which is 1.8% of all, taken as a real one of the same size, the sums over the zone give a mean frequency of 317 cm⁻¹, a zero-point energy of 58.9 meV per atom, and at 298 K an entropy of 24.4 and a heat capacity of 19.9 J/(K·mol of atoms). The lowest gap in the spectrum runs from 188 to 195 cm⁻¹.", "The forces are those of its calculated antiferromagnetic order at 0 K.", "The remaining notes are on the crystal's structure and ground state.", "The crystal lies 52 meV per atom above another structure of this formula, one built by analogy with a form of CaFe₂F₁₀, in space group Pban.", "The magnetic order is undecided, since the lowest states are too close to rank with confidence.", "The gap depends on the order: in r²SCAN+U and on the same k-points, another state, with a net moment of 6.0 μB per formula unit, has a gap that is 0.60 eV narrower."]}, "run_times": {"this_property": ["Our DFT code, r²SCAN+U single point, 182 runs (spin-polarised): from 13 s (13 atoms, 144 k-points) to 49 s (26 atoms, 72 k-points) on 16 vCPUs, summing to 95 min.", "Our DFT code, PBEsol+U single point (13 atoms, 60 k-points, spin-polarised): 19 s on 4 vCPUs (AMD EPYC).", "Our DFT code, PBEsol+U single point (13 atoms, 245 k-points, spin-polarised): 20 s on 16 vCPUs (AMD EPYC).", "Our DFT code, PBEsol+U relaxation (13 atoms, 60 k-points, spin-polarised, 6 steps): 14 s on 16 vCPUs (AMD EPYC).", "Our DFT code, PBEsol+U single point with band energies, 3 runs (13 atoms, 245 k-points, spin-polarised): from 21 s (bands at 15 k-points) to 34 s (bands at 185 k-points) on 16 vCPUs (AMD EPYC), summing to 84 s.", "Our DFT code, PBEsol+U DFPT permittivity and Born charges with their ground state (13 atoms, 75 k-points, further k-points of its own for the field's response, spin-polarised): 69 s on 16 vCPUs (AMD EPYC).", "phonopy, phonon spectrum and thermal properties from given force constants (13 atoms): 4 s on 4 vCPUs (AMD EPYC).", "phonopy, phonon density of states from given force constants (13 atoms): 2 s on 4 vCPUs (AMD EPYC).", "phonopy, phonon dispersion from given force constants (13 atoms): 2 s on 4 vCPUs (AMD EPYC).", "Together these used 26 vCPU-hours."]}}